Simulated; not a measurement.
{"formula": "K2B4O7", "space_group": "P-1", "property": "relaxed structure and ground state", "method": {"name": "rVV10", "program": "VASP 6.6.1", "in_general": "The crystal is relaxed with density functional theory in VASP, a plane-wave PAW code, using rVV10, a nonlocal van der Waals functional, with spin. DFT starts from a learned potential's guess (PET-MAD or PET-OMat) where that lies near the starting structure, and from the starting structure too where the guess goes far. A few collinear magnetic orders are tried wherever a moment survives, and the relaxation keeps the starting symmetry unless such an order lowers it. All this is at 0 K, for perfectly ordered crystals, without zero-point energy, spin–orbit coupling or a Hubbard U. VASP gives the energies, forces and stresses, and our own optimiser moves the atoms and the cell, with the stress corrected for the finite cutoff."}, "values": {"volume_Å3_per_atom": 12.0, "density_g_per_cm3": 2.48, "formation_energy_eV_per_atom": -2.507, "band_gap_eV": 4.59, "least_direct_gap_eV": 4.64, "magnetic_order": "none"}, "structure": {"cell": {"a": 6.513, "b": 9.597, "c": 10.441, "alpha": 89.48, "beta": 77.28, "gamma": 78.79}, "sites": [["K", "2i", 0.1215, 0.1276, 0.0431], ["K", "2i", 0.1636, 0.5196, 0.1244], ["K", "2i", 0.2472, 1.0032, 0.4073], ["K", "2i", 0.2932, 0.6284, 0.5038], ["B", "2i", 0.0439, 0.1529, 0.7316], ["B", "2i", 0.1609, 0.3031, 0.5467], ["B", "2i", 0.3127, 0.9111, 0.7285], ["B", "2i", 0.308, 0.3133, 0.7496], ["B", "2i", 0.3726, 0.812, 0.1582], ["B", "2i", 0.3765, 0.5559, 0.8142], ["B", "2i", 0.3774, 0.2998, 0.3149], ["B", "2i", 0.4486, 0.7798, 0.9066], ["O", "2i", 0.0059, 0.2291, 0.6089], ["O", "2i", 0.1569, 0.8748, 0.1827], ["O", "2i", 0.146, 0.2329, 0.8065], ["O", "2i", 0.1765, 0.0106, 0.6752], ["O", "2i", 0.1725, 0.3246, 0.4137], ["O", "2i", 0.2661, 0.4464, 0.8339], ["O", "2i", 0.3041, 0.9049, 0.8615], ["O", "2i", 0.2935, 0.3546, 0.6113], ["O", "2i", 0.3309, 0.6565, 0.9159], ["O", "2i", 0.3449, 0.2549, 0.19], ["O", "2i", 0.4612, 0.8148, 0.6381], ["O", "2i", 0.4653, 0.7657, 0.262], ["O", "2i", 0.4699, 0.4345, 0.2995], ["O", "2i", 0.4952, 0.8059, 0.0328]], "relaxed_in": "rVV10", "starting_structure": "a measured one from the Crystallography Open Database", "before_relaxation": {"space_group": "P-1", "cell": {"a": 6.484, "b": 9.604, "c": 10.413, "alpha": 89.28, "beta": 77.25, "gamma": 78.75}, "sites": [["K", "2i", 0.1306, 0.1249, 0.0414], ["K", "2i", 0.1639, 0.52, 0.1255], ["K", "2i", 0.2508, 0.9988, 0.4071], ["K", "2i", 0.2876, 0.6257, 0.5026], ["B", "2i", 0.0498, 0.1547, 0.7321], ["B", "2i", 0.1685, 0.3, 0.5461], ["B", "2i", 0.3088, 0.9112, 0.7296], ["B", "2i", 0.3134, 0.3137, 0.7492], ["B", "2i", 0.3668, 0.8075, 0.1562], ["B", "2i", 0.3747, 0.5566, 0.8119], ["B", "2i", 0.3839, 0.2978, 0.3157], ["B", "2i", 0.4431, 0.7772, 0.9055], ["O", "2i", 0.0119, 0.23, 0.6102], ["O", "2i", 0.1519, 0.8687, 0.181], ["O", "2i", 0.1553, 0.2313, 0.8057], ["O", "2i", 0.1762, 0.0121, 0.6775], ["O", "2i", 0.1803, 0.3206, 0.4147], ["O", "2i", 0.2669, 0.4467, 0.8306], ["O", "2i", 0.2982, 0.9015, 0.8621], ["O", "2i", 0.3034, 0.3501, 0.6101], ["O", "2i", 0.329, 0.6545, 0.9134], ["O", "2i", 0.351, 0.2554, 0.1907], ["O", "2i", 0.4554, 0.8167, 0.639], ["O", "2i", 0.4593, 0.7619, 0.2593], ["O", "2i", 0.4749, 0.431, 0.3019], ["O", "2i", 0.4884, 0.8023, 0.0314]]}}, "measured": ["Measured at an unlisted temperature: a = 6.484 Å, b = 9.604 Å, c = 10.413 Å, α = 89.28°, β = 77.25° and γ = 78.75° (Krogh-Moe, Acta Crystallographica B 28, 3089, 1972; COD 2107366). The relaxed volume is 0.7% larger. In the measured cell, the relaxed fractional coordinates put every atom within 0.08 Å of its measured place."], "notes_on_the_results": {"notes": ["Relaxed K₂B₄O₇: space group P-1, 52 atoms in the primitive cell, 12.00 Å³ per atom, 2.48 g/cm³", "Neighbours: K1 has 8 O (6 at 2.64 to 2.82 and 2 at 3.20 to 3.28 Å) [2 more O at 3.53 to 3.55 Å]. K2 has 7 O at 2.67 to 3.33 Å [3 more O at 3.46 to 3.54 Å]. K3 has 10 O at 2.71 to 3.38 Å and 1 K at 3.38 Å [1 more O at 3.64 Å]. K4 has 8 O at 2.64 to 2.94 Å [1 more O at 3.36 Å]. B1, B4, B7 and B8 have 4 O at 1.44 to 1.52 Å. B2, B3, B5 and B6 have 3 O at 1.37 to 1.39 Å. O1 and O9 have 2 B at 1.38 to 1.52 Å (117 to 121° apart) and 3 K (1 at 2.64 to 2.67 and 2 at 2.98 to 3.33 Å). O2, O3, O5, O7, O8 and O12 have 2 B at 1.37 to 1.51 Å (117 to 136° apart) and 2 K at 2.64 to 3.03 Å. O4 and O6 have 2 B at 1.37 to 1.51 Å (127 to 130° apart) and 2 K (1 at 2.69 to 2.73 and 1 at 3.02 to 3.09 Å). O10 and O11 have 2 B at 1.39 to 1.52 Å (110 to 120° apart) and 3 K (2 at 2.73 to 2.80 and 1 at 3.35 to 3.38 Å). O13 has 2 B at 1.39 and 1.52 Å (117° apart) and 3 K (1 at 2.74, 1 at 2.82 and 1 at 2.99 Å). O14 has 2 B at 1.37 and 1.45 Å (132° apart) and 1 K at 2.65 Å. The shortest K–B distance is 3.06 Å and K–K 3.27 Å.", "Formation energy: −2.507 eV per atom, from bcc K (space group Im-3m), α-rhombohedral B (space group R-3m) and O₂ molecules.", "Magnetism: no moments survive from a start with parallel spins.", "Band gap (rVV10): 4.59 eV, indirect, from the zone-boundary point k = (0.5, 0.5, 0) to Γ. The least direct gap is 4.64 eV, at Γ. Here k is in the reciprocal axes of the conventional cell."]}, "run_times": {"this_calculation": ["The learned potential PET-MAD, first guess at the structure, which DFT may not use (52 atoms): 28 s on 4 vCPUs (Intel Xeon).", "VASP, rVV10 single point, 2 runs (52 atoms): 3.2 min (12 k-points, spin-polarised, light settings) and 8.7 min (40 k-points) on 32 vCPUs (AMD EPYC).", "The learned potential PET-OMat, finite-difference Hessian to precondition DFT's relaxation (52 atoms): 23 s on 4 vCPUs (Intel Xeon).", "VASP, rVV10 relaxation (52 atoms, 12 k-points, 5 steps): 14 min on 32 vCPUs (AMD EPYC).", "VASP, rVV10 single point with band energies (52 atoms, 18 k-points, bands at 90 k-points): 18 min on 32 vCPUs (AMD EPYC).", "Together these used 24 vCPU-hours."]}}